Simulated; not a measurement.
{"material": "monolayer PbI₂ on Ta₂Se", "family": "contacts to monolayer semiconductors", "design": {"channel": "PbI2", "contact": "Ta2Se", "face": null}, "system": "monolayer PbI₂ on Ta₂Se", "channel": "PbI₂", "contact": "Ta₂Se", "contact_structure": "tetragonal", "contact_face": "(001)", "method": "One unstrained sheet on a slab of the contact, relaxed in r²SCAN+rVV10 by our DFT code, with 0.1 eV of Gaussian smearing, from a structure that the learned potential PET-MAD had chosen and relaxed. The Fermi level and the electrostatic potential are from r²SCAN+rVV10 single points in our DFT code. The work of separation is from r²SCAN+rVV10 single points on the whole and its two parts, in our DFT code. The free sheet's HSE06 band edges, from our DFT code, with spin–orbit shifts from HSE06 runs with and without the coupling in our DFT code, are placed by the electrostatic potential at the sheet's innermost atoms. The values are the cells' weighted mean. The check against measurements used spin–orbit shifts from r²SCAN+rVV10 in VASP, and wasn't repeated with the shifts that are used here.", "check_against_measurements": {"summary": "Against published spectra of 18 monolayers on clean conductors (such as those of Bruix et al.), hole barriers were 0.20 eV off (root mean square, and 0.64 at worst), and the change from one channel to another 0.13 eV off, while three monolayer transistors' electron barriers (Xing et al. and Liu et al.) were 0.16 to 0.63 eV under the calculated ones. The change from one contact to another is much less sure: in those spectra it was 0.23 eV off, no better than predicting no change (0.20), and in devices, mostly of thicker flakes that were calculated as one sheet, it was 0.34 eV off against 0.42, a gain that rests on one laboratory's series, with only 5 of 14 large calculated changes measured at half their size or more. One more measured contact gave no result, as its relaxation didn't settle. A later comparison, with one spectrum each of MoSSe, WSSe, PtTe₂, phosphorene, arsenene and PbI₂ (such as that of Sakano et al.), was worse: their hole barriers were 0.38 eV off (0.73 for phosphorene), and a change of channel 0.41 eV, against 0.73 for predicting none. Beyond those, only the dichalcogenides of Mo and W, PtSe₂, InSe and GaSe were compared. The other properties, the metallic compounds and most of the other contacts weren't.", "properties": {"electron barrier": {"bar": "missed, with an error of 0.23 eV in a change of contact in spectra, against 0.20 for predicting no change, though it met the bar in devices and, over all the spectra, for a change of channel", "least_change_taken_as_resolved": "0.45 eV"}, "hole barrier": {"bar": "missed, with an error of 0.23 eV in a change of contact in spectra, against 0.20 for predicting no change, though it met the bar in devices and, over all the spectra, for a change of channel", "least_change_taken_as_resolved": "0.45 eV"}}, "failed": {"a barrier's change between two contacts, against spectra": "an error in a change of 0.23 eV, against a bar of 0.40 and 0.20 for predicting no change, though it beat that against devices"}}, "limits": "This is an ideal, clean and static contact to an undoped sheet, unlike a metal that is evaporated straight onto one. The free sheet's edges are moved rigidly, which leaves out the contact's screening of the gap and the mixing of their states. Barriers read from transistors can be far lower. Only pure Fe, Co and Ni have spin, and no charge density wave is looked for, though a contact's free top layer can relax into one. The sheet can shift one thin slab's work function by up to about 0.3 eV.", "caution": "Some of these results are doubtful; see the notes after them.", "definitions": "The electron barrier is the sheet's conduction edge less the Fermi level, and the hole barrier the Fermi level less its valence edge. The spacing is between the two facing planes of atoms. The work of separation parts the two without letting either relax.", "free_sheet": {"structure": "1T", "lattice_A": [4.556, 4.556], "ionisation_energy_eV": 6.732, "electron_affinity_eV": 4.278}, "values": {"electron_barrier_eV": -0.464, "hole_barrier_eV": 2.918, "work_function_of_slab_underside_eV": 3.754, "vacuum_level_change_on_adding_sheet_eV": 0.055, "rigid_work_of_separation_J_per_m2": 0.236, "spacing_between_outer_planes_A": 3.466}, "cells": [{"contact_thickness": "1 layer", "contact_strains": [0.0113, -0.0104], "area_A2": 215.69, "weight": 1, "values": {"electron_barrier_eV": -0.464, "hole_barrier_eV": 2.918, "work_function_of_slab_underside_eV": 3.754, "vacuum_level_change_on_adding_sheet_eV": 0.055, "rigid_work_of_separation_J_per_m2": 0.236, "spacing_between_outer_planes_A": 3.466}, "largest_force_eV_per_A": 0.014, "structure_from_learned_potential": {"cell_A": [[-2.278, 11.836, 0.0], [-18.223, 0.0, 0.0], [0.0, 0.0, 28.504]], "symbols": ["I", "Pb", "I", "I", "Pb", "I", "I", "Pb", "I", "I", "Pb", "I", "I", "Pb", "I", "I", "Pb", "I", "I", "Pb", "I", "I", "Pb", "I", "I", "Pb", "I", "I", "Pb", "I", "I", "Pb", "I", "I", "Pb", "I", "Se", "Se", "Se", "Se", "Se", "Se", "Se", "Se", "Se", "Se", "Se", "Se", "Se", "Se", "Se", "Se", "Se", "Se", "Se", "Ta", "Ta", "Ta", "Ta", "Ta", "Ta", "Ta", "Ta", "Ta", "Ta", "Ta", "Ta", "Ta", "Ta", "Ta", "Ta", "Ta", "Ta", "Ta", "Ta", "Ta", "Ta", "Ta", "Ta", "Ta", "Ta", "Ta", "Ta", "Ta", "Ta", "Ta", "Ta", "Ta", "Ta", "Ta", "Ta", "Ta", "Ta", "Ta", "Ta", "Ta", "Ta", "Ta", "Ta", "Ta", "Ta", "Ta", "Ta", "Ta", "Ta", "Ta", "Ta", "Ta", "Ta", "Ta", "Ta", "Ta", "Ta", "Ta", "Ta", "Ta", "Ta", "Ta", "Ta", "Ta", "Ta", "Ta", "Ta", "Ta", "Ta", "Ta", "Ta", "Ta", "Ta", "Ta", "Ta", "Se", "Se", "Se", "Se", "Se", "Se", "Se", "Se", "Se", "Se", "Se", "Se", "Se", "Se", "Se", "Se", "Se", "Se", "Se"], "positions_A": [[-22.059, 3.496, 21.488], [-22.07, 6.148, 19.642], [-19.76, 4.851, 17.774], [-24.35, 7.469, 21.504], [-24.363, 10.098, 19.622], [-22.057, 8.791, 17.77], [-26.63, 11.44, 21.49], [-26.63, 14.056, 19.588], [-24.346, 12.719, 17.728], [-17.471, 3.52, 21.476], [-17.454, 6.164, 19.609], [-15.191, 4.806, 17.67], [-19.755, 7.454, 21.475], [-19.738, 10.1, 19.618], [-17.465, 8.77, 17.674], [-22.046, 11.384, 21.476], [-22.041, 14.033, 19.628], [-19.729, 12.738, 17.726], [-12.897, 3.536, 21.478], [-12.929, 6.156, 19.591], [-10.648, 4.872, 17.674], [-15.18, 7.476, 21.494], [-15.202, 10.097, 19.598], [-12.92, 8.787, 17.69], [-17.462, 11.417, 21.492], [-17.457, 14.051, 19.61], [-15.193, 12.702, 17.682], [-8.397, 3.559, 21.459], [-8.382, 6.179, 19.569], [-6.117, 4.838, 17.674], [-10.658, 7.499, 21.444], [-10.648, 10.122, 19.568], [-8.392, 8.804, 17.634], [-12.919, 11.432, 21.451], [-12.924, 14.055, 19.574], [-10.66, 12.762, 17.634], [-10.67, 0.626, 14.196], [-13.789, 1.881, 14.174], [-16.906, 3.122, 14.196], [-0.004, 0.0, 14.168], [-3.106, 1.257, 14.156], [-6.226, 2.495, 14.204], [-9.348, 3.737, 14.19], [-12.471, 4.985, 14.188], [-15.586, 6.244, 14.178], [-18.705, 7.476, 14.184], [-1.799, 4.362, 14.152], [-4.903, 5.618, 14.175], [-8.026, 6.851, 14.197], [-11.147, 8.101, 14.199], [-14.27, 9.351, 14.183], [-17.384, 10.603, 14.191], [-3.59, 8.726, 14.148], [-6.704, 9.976, 14.196], [-9.826, 11.212, 14.187], [-12.047, 10.279, 12.97], [-15.164, 11.53, 12.964], [-16.006, 0.941, 12.964], [-19.596, 9.658, 12.962], [-4.498, 10.904, 12.958], [-5.337, 0.314, 12.967], [-8.449, 1.557, 12.967], [-11.567, 2.803, 12.963], [-14.689, 4.056, 12.961], [-17.799, 5.298, 12.958], [-0.894, 2.184, 12.953], [-4.021, 3.429, 12.96], [-7.133, 4.67, 12.968], [-10.249, 5.919, 12.969], [-13.364, 7.168, 12.967], [-16.487, 8.418, 12.962], [-2.695, 6.544, 12.952], [-5.819, 7.791, 12.965], [-8.929, 9.031, 12.967], [-10.668, 0.622, 11.357], [-13.788, 1.871, 11.35], [-16.902, 3.116, 11.352], [0.001, -0.001, 11.345], [-3.117, 1.247, 11.343], [-6.234, 2.492, 11.357], [-9.349, 3.737, 11.356], [-12.468, 4.985, 11.354], [-15.584, 6.233, 11.351], [-18.701, 7.476, 11.349], [-1.798, 4.361, 11.34], [-4.916, 5.608, 11.348], [-8.032, 6.851, 11.358], [-11.147, 8.098, 11.358], [-14.267, 9.346, 11.353], [-17.383, 10.593, 11.353], [-3.596, 8.722, 11.341], [-6.714, 9.968, 11.354], [-9.829, 11.212, 11.357], [-12.049, 10.279, 9.82], [-15.166, 11.525, 9.82], [-16.005, 0.934, 9.82], [-19.602, 9.656, 9.82], [-4.496, 10.902, 9.82], [-5.335, 0.312, 9.82], [-8.452, 1.557, 9.82], [-11.569, 2.803, 9.82], [-14.686, 4.049, 9.82], [-17.803, 5.295, 9.82], [-0.899, 2.18, 9.82], [-4.016, 3.426, 9.82], [-7.133, 4.672, 9.82], [-10.25, 5.918, 9.82], [-13.368, 7.164, 9.82], [-16.484, 8.41, 9.82], [-2.698, 6.541, 9.82], [-5.814, 7.787, 9.82], [-8.932, 9.033, 9.82], [-10.67, 0.623, 8.211], [-13.787, 1.869, 8.211], [-16.904, 3.115, 8.211], [0.0, 0.0, 8.211], [-3.117, 1.246, 8.211], [-6.234, 2.492, 8.211], [-9.351, 3.738, 8.211], [-12.468, 4.984, 8.211], [-15.585, 6.23, 8.211], [-18.702, 7.475, 8.211], [-1.798, 4.361, 8.211], [-4.915, 5.607, 8.211], [-8.033, 6.852, 8.211], [-11.15, 8.098, 8.211], [-14.267, 9.344, 8.211], [-17.384, 10.59, 8.211], [-3.597, 8.721, 8.211], [-6.714, 9.967, 8.211], [-9.831, 11.213, 8.211], [-12.049, 10.279, 7.0], [-15.166, 11.525, 7.0], [-16.005, 0.934, 7.0], [-19.602, 9.656, 7.0], [-4.496, 10.902, 7.0], [-5.335, 0.312, 7.0], [-8.452, 1.557, 7.0], [-11.569, 2.803, 7.0], [-14.686, 4.049, 7.0], [-17.803, 5.295, 7.0], [-0.899, 2.18, 7.0], [-4.016, 3.426, 7.0], [-7.133, 4.672, 7.0], [-10.25, 5.918, 7.0], [-13.368, 7.164, 7.0], [-16.484, 8.41, 7.0], [-2.698, 6.541, 7.0], [-5.814, 7.787, 7.0], [-8.932, 9.033, 7.0]]}, "structure_after_dft": {"cell_A": [[-2.278, 11.836, 0.0], [-18.223, 0.0, 0.0], [0.0, 0.0, 28.504]], "symbols": ["I", "Pb", "I", "I", "Pb", "I", "I", "Pb", "I", "I", "Pb", "I", "I", "Pb", "I", "I", "Pb", "I", "I", "Pb", "I", "I", "Pb", "I", "I", "Pb", "I", "I", "Pb", "I", "I", "Pb", "I", "I", "Pb", "I", "Se", "Se", "Se", "Se", "Se", "Se", "Se", "Se", "Se", "Se", "Se", "Se", "Se", "Se", "Se", "Se", "Se", "Se", "Se", "Ta", "Ta", "Ta", "Ta", "Ta", "Ta", "Ta", "Ta", "Ta", "Ta", "Ta", "Ta", "Ta", "Ta", "Ta", "Ta", "Ta", "Ta", "Ta", "Ta", "Ta", "Ta", "Ta", "Ta", "Ta", "Ta", "Ta", "Ta", "Ta", "Ta", "Ta", "Ta", "Ta", "Ta", "Ta", "Ta", "Ta", "Ta", "Ta", "Ta", "Ta", "Ta", "Ta", "Ta", "Ta", "Ta", "Ta", "Ta", "Ta", "Ta", "Ta", "Ta", "Ta", "Ta", "Ta", "Ta", "Ta", "Ta", "Ta", "Ta", "Ta", "Ta", "Ta", "Ta", "Ta", "Ta", "Ta", "Ta", "Ta", "Ta", "Ta", "Ta", "Ta", "Ta", "Ta", "Ta", "Se", "Se", "Se", "Se", "Se", "Se", "Se", "Se", "Se", "Se", "Se", "Se", "Se", "Se", "Se", "Se", "Se", "Se", "Se"], "positions_A": [[-22.048, 3.498, 21.465], [-22.061, 6.15, 19.612], [-19.765, 4.866, 17.735], [-24.354, 7.461, 21.48], [-24.354, 10.104, 19.609], [-22.072, 8.788, 17.751], [-26.652, 11.435, 21.457], [-26.628, 14.064, 19.565], [-24.353, 12.717, 17.72], [-17.468, 3.501, 21.452], [-17.45, 6.142, 19.571], [-15.188, 4.782, 17.658], [-19.74, 7.458, 21.449], [-19.737, 10.092, 19.567], [-17.457, 8.755, 17.664], [-22.025, 11.4, 21.451], [-22.036, 14.038, 19.581], [-19.733, 12.742, 17.694], [-12.9, 3.536, 21.441], [-12.924, 6.154, 19.543], [-10.65, 4.89, 17.634], [-15.181, 7.458, 21.464], [-15.192, 10.082, 19.563], [-12.928, 8.777, 17.651], [-17.466, 11.388, 21.462], [-17.455, 14.027, 19.574], [-15.198, 12.68, 17.66], [-8.414, 3.569, 21.423], [-8.386, 6.191, 19.525], [-6.11, 4.848, 17.671], [-10.664, 7.525, 21.402], [-10.655, 10.136, 19.498], [-8.373, 8.827, 17.625], [-12.915, 11.453, 21.408], [-12.928, 14.068, 19.51], [-10.653, 12.795, 17.607], [-10.671, 0.622, 14.218], [-13.793, 1.88, 14.198], [-16.907, 3.119, 14.224], [-0.004, -0.007, 14.194], [-3.112, 1.249, 14.181], [-6.232, 2.489, 14.226], [-9.347, 3.731, 14.212], [-12.473, 4.985, 14.211], [-15.588, 6.243, 14.206], [-18.707, 7.472, 14.215], [-1.8, 4.355, 14.175], [-4.909, 5.611, 14.201], [-8.03, 6.845, 14.22], [-11.147, 8.095, 14.217], [-14.273, 9.351, 14.201], [-17.386, 10.6, 14.218], [-3.594, 8.72, 14.169], [-6.709, 9.969, 14.219], [-9.827, 11.205, 14.212], [-12.046, 10.278, 12.982], [-15.169, 11.532, 12.977], [-16.008, 0.941, 12.981], [-19.592, 9.655, 12.974], [-4.499, 10.901, 12.965], [-5.338, 0.31, 12.982], [-8.448, 1.552, 12.983], [-11.567, 2.804, 12.979], [-14.694, 4.059, 12.978], [-17.799, 5.297, 12.98], [-0.89, 2.178, 12.969], [-4.024, 3.426, 12.97], [-7.132, 4.667, 12.984], [-10.247, 5.915, 12.983], [-13.367, 7.168, 12.978], [-16.492, 8.419, 12.98], [-2.694, 6.54, 12.965], [-5.822, 7.787, 12.976], [-8.928, 9.026, 12.984], [-10.669, 0.623, 11.364], [-13.788, 1.872, 11.36], [-16.904, 3.116, 11.363], [0.002, -0.0, 11.356], [-3.118, 1.246, 11.354], [-6.235, 2.491, 11.365], [-9.35, 3.736, 11.364], [-12.468, 4.985, 11.363], [-15.586, 6.233, 11.361], [-18.701, 7.476, 11.361], [-1.797, 4.36, 11.352], [-4.917, 5.606, 11.358], [-8.032, 6.851, 11.365], [-11.149, 8.097, 11.365], [-14.267, 9.347, 11.361], [-17.384, 10.593, 11.363], [-3.597, 8.721, 11.351], [-6.715, 9.967, 11.363], [-9.83, 11.211, 11.364], [-12.049, 10.279, 9.838], [-15.166, 11.525, 9.838], [-16.005, 0.934, 9.838], [-19.602, 9.656, 9.838], [-4.496, 10.902, 9.838], [-5.335, 0.312, 9.838], [-8.452, 1.557, 9.838], [-11.569, 2.803, 9.838], [-14.686, 4.049, 9.838], [-17.803, 5.295, 9.838], [-0.899, 2.18, 9.838], [-4.016, 3.426, 9.838], [-7.133, 4.672, 9.838], [-10.25, 5.918, 9.838], [-13.368, 7.164, 9.838], [-16.484, 8.41, 9.838], [-2.698, 6.541, 9.838], [-5.814, 7.787, 9.838], [-8.932, 9.033, 9.838], [-10.67, 0.623, 8.222], [-13.787, 1.869, 8.222], [-16.904, 3.115, 8.222], [0.0, 0.0, 8.222], [-3.117, 1.246, 8.222], [-6.234, 2.492, 8.222], [-9.351, 3.738, 8.222], [-12.468, 4.984, 8.222], [-15.585, 6.23, 8.222], [-18.702, 7.475, 8.222], [-1.798, 4.361, 8.222], [-4.915, 5.607, 8.222], [-8.033, 6.852, 8.222], [-11.15, 8.098, 8.222], [-14.267, 9.344, 8.222], [-17.384, 10.59, 8.222], [-3.597, 8.721, 8.222], [-6.714, 9.967, 8.222], [-9.831, 11.213, 8.222], [-12.049, 10.279, 6.991], [-15.166, 11.525, 6.991], [-16.005, 0.934, 6.991], [-19.602, 9.656, 6.991], [-4.496, 10.902, 6.991], [-5.335, 0.312, 6.991], [-8.452, 1.557, 6.991], [-11.569, 2.803, 6.991], [-14.686, 4.049, 6.991], [-17.803, 5.295, 6.991], [-0.899, 2.18, 6.991], [-4.016, 3.426, 6.991], [-7.133, 4.672, 6.991], [-10.25, 5.918, 6.991], [-13.368, 7.164, 6.991], [-16.484, 8.41, 6.991], [-2.698, 6.541, 6.991], [-5.814, 7.787, 6.991], [-8.932, 9.033, 6.991]]}}], "notes_on_the_results": {"notes": ["a negative electron barrier means that there is none, and its size is overstated, by up to 0.62 eV, since in the slab's own method, which has no spin–orbit coupling, that band begins to fill so much later"]}, "run_times": ["starting structure from the learned potential PET-MAD (150 atoms): 46 s on 16 vCPUs (AMD EPYC).", "r²SCAN+rVV10 relaxation in our DFT code (150 atoms): 1,153 s on 60 vCPUs (AMD EPYC).", "r²SCAN+rVV10 single point in our DFT code (150 atoms): 609 s on 60 vCPUs (Intel Xeon).", "r²SCAN+rVV10 single points on the whole and its two parts in our DFT code (150 atoms): 353 s on 60 vCPUs (AMD EPYC).", "HSE06 run on the free sheet of PbI₂ for its spin–orbit shifts, without the coupling, started from r²SCAN, in our DFT code (3 atoms): 760 s on 16 vCPUs (Intel Xeon).", "HSE06 run on the free sheet of PbI₂ for its spin–orbit shifts, with the coupling, started from r²SCAN, in our DFT code (3 atoms): 3,174 s on 16 vCPUs (Intel Xeon)."]}